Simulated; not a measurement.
{"formula": "GdTaO4", "space_group": "P2/c", "property": "vacancy", "of": {"defect": "Ta vacancy", "charge": 0}, "method": {"name": "r²SCAN supercell, relaxed in a fixed cell", "program": "dft", "known_error": "In 25 pure metals the vacancy's energy was 0.3 eV from the measured one on average and up to 1.1 eV off, and five vacancies other than O's in compounds with a gap were 0.2 to 1.1 eV too low; no alloy or metallic compound was checked, and of magnetic compounds only two oxides, whose O vacancies were 0.3 and 0.9 eV too high."}, "notes": ["It is in an antiferromagnetic supercell of 96 atoms that repeats every 11.0 Å.", "In the compound the chemical potential of Ta is at most its element's, and wherever it is lower, the vacancy costs less by as much.", "Only the neutral defect was calculated, though in a crystal with a gap a charged one may cost less.", "The values leave out spin–orbit coupling.", "The remaining notes are on the crystal's structure and ground state.", "In a wide-gap oxide of Ti, V, Nb, Ta, Mo or W, the gap in r²SCAN is typically 0 to 15% below the measured edge of absorption, by our tests.", "r²SCAN can choose the wrong magnetic order, or give one to a crystal that really has none."], "caution": "Some of these results are doubtful; see the notes after them.", "values": {"formation_energy_with_its_atom_put_in_its_element_eV": 15.21, "the_same_with_no_atom_moved_eV": 19.03, "element_as": "bcc Ta (space group Im-3m)", "change_of_net_moment_muB": 3.0}, "structure": {"cell": {"a": 5.167, "b": 5.515, "c": 5.356, "beta": 96.67}, "sites": [["Gd", "2e", 0, 0.2342, 0.25], ["Ta", "2f", 0.5, 0.6913, 0.25], ["O", "4g", 0.2535, 0.0877, 0.604], ["O", "4g", 0.2713, 0.437, 0.9921]], "relaxed_in": "r²SCAN", "starting_structure": "a calculated one from the Materials Project"}, "ground_state": {"method": "r²SCAN", "program": "dft", "energy_above_hull_meV_per_atom": 0, "magnetic_order": "antiferromagnetic"}, "notes_on_the_results": {"notes": ["Relaxing moves the nearest atoms: 6 O by between 1.07 Å inwards and 0.25 Å outwards. The distances that shorten by 0.4 Å or more, to under 3.6 Å, are 1 O–O from 2.83 to 1.21 Å, 1 Gd–O from 4.94 to 3.59 Å, 1 O–O from 3.21 to 2.67 Å and 1 O–O from 4.04 to 3.02 Å.", "The crystal's gap in r²SCAN is 4.51 eV, and the vacancy leaves 2.0 electrons in it, about 0.4 eV above the valence band, and 1.0 empty states in it, about 1.1 eV above the valence band, and 2.0 empty states in it, about 1.9 eV above the valence band. Further filled levels lie up to about 0.2 eV above the valence band.", "Many real oxides, nitrides and halides trap a hole on one or two anions beside a cation's vacancy, and a functional without exact exchange tends to spread it. So such a vacancy's empty levels may lie much deeper in the gap, and nothing here shows that it is a shallow acceptor.", "A learned potential (PET-OMat) gave DFT its first guess. It also pushed the atoms around this vacancy to look for other minima, and the lowest that it reached in that way led DFT to the form that counts. Such a search can miss a still lower one. Six further starting structures for DFT had a new bond or two between the vacancy's anions. Those gave no clearly lower form. Also relaxed: the same site from a starting structure with bonded anions, 0.91 eV higher (its largest move is O's 0.99 Å, its shortest new contact is O–O at 1.31 Å and its highest filled level lies about 0.7 eV above the valence band); the same site from a starting structure with bonded anions, 1.84 eV higher (its largest move is O's 1.51 Å and its shortest new contact is O–O at 1.38 Å); the same site from a starting structure with bonded anions, 2.06 eV higher (its largest move is O's 1.67 Å, its shortest new contact is O–O at 1.47 Å and its highest filled level lies about 0.9 eV above the valence band); the same site from a starting structure with bonded anions, 2.51 eV higher; the same site from a starting structure with bonded anions, 2.68 eV higher; the same site from the undistorted crystal, 3.05 eV higher; the same site from a starting structure with bonded anions, 3.43 eV higher."]}, "run_times": {"this_property": ["The learned potential PET-OMat, relaxations of a supercell with a vacancy (95 atoms, 1 defect position): 84 s on 16 vCPUs (Intel Xeon).", "r²SCAN relaxation in a fixed cell, 9 runs (9 k-points, spin-polarised): from 2.9 min (96 atoms, 6 steps) to 10 min (95 atoms, 18 steps) on 16 vCPUs (AMD EPYC), summing to 49 min.", "r²SCAN single point, 2 runs (12 atoms, spin-polarised): 23 s (72 k-points) and 29 s (128 k-points) on 4 vCPUs (AMD EPYC).", "r²SCAN single point, 2 runs (95 atoms, spin-polarised): 2.9 min (9 k-points) and 5.0 min (16 k-points) on 16 vCPUs (AMD EPYC).", "Together these used 16 vCPU-hours.", "Its runs, timed or not, include those on the perfect crystal, but not any shared ones behind its element's energy."]}}